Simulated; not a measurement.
{"formula": "C10H10CoN12O2", "space_group": "P2_1/c", "property": "band gap", "method": {"name": "HSE06, without phonons or spin–orbit coupling", "program": "dft", "known_error": "In our tests on 44 magnetic insulators of 3d metals, HSE06 missed the measured gap, mostly an edge of absorption, by 0.7 eV on average, and was usually too wide."}, "notes": ["The least direct gap is taken within one spin.", "HSE06's band edges were sought on its k-mesh, at points where the ground state's bands lie at or near their edges, and where its own levels pointed to a narrower gap. So a place that symmetry doesn't fix is usually taken from those bands, and is only rough.", "Excitations within a partly filled d shell can absorb light far below this gap.", "Coordinates of k are in the reciprocal axes of the conventional cell.", "The remaining notes are on the crystal's structure and ground state.", "r²SCAN+rVV10 can choose the wrong magnetic order, or give one to a crystal that really has none."], "caution": "The crystal's structure or ground state is in some doubt; see the notes after the results.", "values": {"band_gap_eV": 3.59, "gap_type": "indirect, but nearly direct", "valence_top_at": "near k = (0.17, 0, −0.5)", "conduction_bottom_at": "Γ", "least_direct_gap_eV": 3.61, "least_direct_gap_at": "Γ"}, "structure": {"cell": {"a": 6.083, "b": 11.239, "c": 10.396, "beta": 108.29}, "sites": [["Co", "2a", 0, 0, 0], ["C", "4e", 0.0422, 0.2454, 0.5708], ["C", "4e", 0.1242, 0.7044, 0.3714], ["C", "4e", 0.1113, 0.1267, 0.586], ["C", "4e", 0.2807, 0.2212, 0.9435], ["C", "4e", 0.3485, 0.1598, 0.4592], ["O", "4e", 0.2481, 0.5265, 0.6863], ["N", "4e", 0.1284, 0.1778, -0.0003], ["N", "4e", 0.1919, 0.5912, 0.3952], ["N", "4e", 0.2265, 0.7442, 0.7897], ["N", "4e", 0.2645, 0.0838, 0.531], ["N", "4e", 0.3391, 0.5731, 0.3251], ["N", "4e", 0.3594, 0.6717, 0.2622], ["H", "4e", 0.0388, 0.0661, 0.6433], ["H", "4e", 0.2497, 0.6072, 0.7266], ["H", "4e", 0.3508, 0.1598, 0.8859], ["H", "4e", 0.4057, 0.5063, 0.6879], ["H", "4e", 0.4726, 0.1258, 0.4131]], "relaxed_in": "r²SCAN+rVV10", "starting_structure": "a measured one from the Crystallography Open Database"}, "ground_state": {"method": "r²SCAN+rVV10", "program": "dft", "energy_above_hull_meV_per_atom": 246, "band_gap_eV": 1.67, "magnetic_order": "ferromagnetic", "kind_of_order_is_decided_in_this_method": false}, "notes_on_the_results": {"notes": ["Both edges belong to the majority spin.", "The remaining notes are on the crystal's structure and ground state.", "Its volume ends 6% smaller than in the measured structure from which it began. The calculation leaves out thermal and zero-point expansion.", "The magnetic order is undecided, since the lowest states are too close to rank with confidence."]}, "run_times": {"this_property": ["HSE06 single point with band energies (70 atoms, 12 k-points, bands at 7 k-points, spin-polarised): 2.8 min on 32 vCPUs (Intel Xeon)."]}}